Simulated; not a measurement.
{"formula": "ZnO", "space_group": "P6_3mc", "property": "point defect", "of": {"defect": "Sn on Zn's site"}, "method": {"name": "HSE06 supercell at one k-point, with the atoms relaxed from where r²SCAN left them after a search in PBEsol, and corrected for its size, with r²SCAN's changes of energy in a larger supercell of 140 atoms", "program": "VASP 6.6.1, with our DFT code for the band gap and the permittivities, and pydefect 0.10.1 for the correction", "known_error": "This sort of defect wasn't checked systematically, but donors' levels deeper than 0.1 eV were 0.3 eV from measured ones on average, and anion vacancies' 0.5 eV; those tests had no larger supercell and no relaxation in the hybrid. This method failed a later check on impurities of many sorts, though it would have passed without the cases in Ge. It missed 11 of 52 measured levels, and we allowed at most a fifth. With each missed one put at a band edge, it was off by 17% of the gap on average, and a guess of mid-gap by 24%. That leaves out 54 more, which it hadn't settled or hadn't been run for. Of the 33 in hosts other than Ge it missed 2, and was off by 9%, against that guess's 24%."}, "notes": ["Charges from +2 to 0 were calculated, in a supercell of 72 atoms whose images lie 9.7 Å apart. There, at one mean-value k-point, away from Γ, VASP relaxed eight defect structures with PBEsol, and then, with r²SCAN, the best at each charge that the defect held. A relaxation stops, often at its first step in the second functional, once it is predicted to gain under 4 meV more in the first or 8 meV in the second, and that gain is counted. One that runs out of steps may have up to 50 meV left. The size correction (after Kumagai and Oba) uses a static permittivity of 8.8 to 9.7 by axis.", "Only the nearest neighbours are listed, so longer bonds may be left out.", "The remaining notes are on the crystal's structure and ground state.", "The gap of an oxide of Zn, Cd, In or tetravalent Sn in r²SCAN is often half the real one."], "caution": "Some of these results are doubtful; see the notes after them.", "values": {"host_band_gap_eV": 2.53, "stable_charges": [2, 1, 0], "further_charges_may_be_stable": true, "transition_levels": [{"charges": "+2/+1", "above_valence_band_eV": null, "below_conduction_band_eV": null}, {"charges": "+1/0", "above_valence_band_eV": null, "below_conduction_band_eV": null}]}, "structure": {"cell": {"a": 3.235, "c": 5.212}, "sites": [["Zn", "2b", "1/3", "2/3", 0], ["O", "2b", "1/3", "2/3", 0.3795]], "relaxed_in": "r²SCAN", "starting_structure": "a measured one from the Crystallography Open Database"}, "ground_state": {"method": "r²SCAN", "program": "our DFT code", "energy_above_hull_meV_per_atom": 0, "magnetic_order": "none"}, "notes_on_the_results": {"notes": ["VASP then relaxed the perfect cell and three of the defect's structures in HSE06, on the same lattice. The perfect cell's atoms hardly moved. The valence-band top is the perfect cell's highest level, moved by r²SCAN's step from its k-point to the true top, and the gap of 2.5 eV is HSE06's by our DFT code.", "A carrier that is widely spread in r²SCAN isn't shown to be localised in the hybrid. In so small a cell its exchange with itself and the size correction then make its level too deep, so that isn't settled.", "With r²SCAN, VASP also relaxed the states that are stable or nearly so in a larger supercell, of 140 atoms whose images lie 12.4 Å apart, and corrected them likewise. That changed their energies by −0.06 eV at +2 and −0.02 eV at +1. HSE06 wasn't run in that cell, and its energies at those charges are given the same changes.", "As the Fermi level rises through the gap, the defect's charge goes from +2 to +1, then 0. (+2/+1) isn't settled, and came out 2.25 eV above the valence-band top and 0.28 eV below the conduction-band bottom. (+1/0) isn't settled: at a charge of 0, a further electron may well be held like the one before it, but this method can't show by how much. It isn't known whether the defect can turn negative.", "Counting from the valence-band top, the study from r²SCAN's energies, in the same gap, has (+2/+1) shallow, about 0.13 eV from the conduction-band bottom by a hydrogen-like model; (+1/0) shallow, about 0.034 eV from the conduction-band bottom by a hydrogen-like model. Not all of that study's levels are settled.", "At a charge of +2, it has 4 O at 1.96 Å, where Zn had 4 O at 1.97 Å. At a charge of +1, with one unpaired electron and 51% of the atoms' spin on one Sn and four O, it has 4 O at 2.00 Å, where Zn had 4 O at 1.97 Å.", "The defect's own relaxation in HSE06 gained 0.01 eV at +2, 0.01 eV at +1 and 0.01 eV at 0.", "The following capture's numbers are only for information, and aren't settled, since its level isn't. At a charge of +1 the defect can capture a hole from the valence-band top, which frees 2.25 eV. The atoms then move, by 0.9 amu^½ Å in mass-weighted distance, and give 0.47 eV to phonons, so the emission peaks at 1.78 eV. Of that relaxation, 0.26 eV is the correction for the cell's size, mostly for the ions' polarisation beyond it. The motion and its forces are only those within the cell. By the forces that set off that motion, the phonons' mean energy is 70 meV, and so the Huang–Rhys factor is 6.8. That makes the band 0.43 eV wide at half its height in the cold, and 0.46 eV at 300 K. The two states' parabolas cross 1.7 eV up, which is the classical barrier to capture without light. Any error in HSE06's gap passes into these energies.", "These further numbers aren't settled. By HSE06's own states, at +2, +1 and 0, (+1/0) lies 0.04 eV inside the conduction band.", "HSE06 often makes so wide a gap too narrow, by a few tenths of an eV or, in the widest, by over 2 eV, so levels may lie further from one edge or both than is given, and one just inside the true gap may be missed."]}, "run_times": {"this_property": ["Our DFT code, r²SCAN single point (4 atoms, 245 k-points): 4 s on 4 vCPUs (Intel Xeon Platinum 8488C).", "Our DFT code, HSE06 single point with band energies (4 atoms, 405 k-points, bands at 1 k-point): 16 s on 16 vCPUs (AMD EPYC).", "Our DFT code, r²SCAN single point with band energies (4 atoms, 486 k-points, bands at 4 k-points): 6 s on 4 vCPUs (Intel Xeon Platinum 8488C).", "Our DFT code, r²SCAN DFPT Γ-point phonons, permittivity and Born charges with their ground state (4 atoms, 600 k-points, 600-point k-mesh for the density and further k-points of its own for the field's response): 44 s on 4 vCPUs (Intel Xeon).", "pydefect, finite-size charge corrections, 11 runs: 2 to 3 s each on 4 vCPUs, summing to 23 s.", "Its runs, timed or not, include those on the perfect crystal, and the semilocal search for the defect's structures."]}}